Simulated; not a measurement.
{"material": "amorphous Nb₂O₅", "defect": "Pb in place of Nb", "method": "These results are calculated by density functional theory, in the hybrid HSE06 unless a key names another functional. The film is modelled by 6 periodic cells, with no surface, which were chosen from 8 for a low energy and a wide gap. First the learned potential PET-MAD-S 1.6 quenched them from the melt at about 60 K/ps, with springs to keep hot anions from pairing. r²SCAN then aged each by keeping whichever of over 100 local disturbances lowered it, and r²SCAN+rVV10 relaxed it to zero stress. Plain r²SCAN then relaxed its atoms once more. Each site is a random Nb atom of a cell. The film only relaxes about the defect, and isn't melted or annealed with it, so an impurity that was there during growth may be bonded otherwise. Our plane-wave PAW DFT code relaxed each charge at fixed volume and spin, first in r²SCAN (500 eV) from distorted starts and from the neighbouring charges' structures, and then in HSE06 (450 eV) from the best of those, at Γ. Spin–orbit coupling and zero-point motion are left out. Charged cells have Kumagai and Oba's correction, and vertical levels that of Gake et al., both in our own code, with the film's dielectric constants from perturbation theory in r²SCAN, at Γ in one to three of its cells.", "known_error": "In our tests, mostly on vacancies, H and main-group guests in oxides and nitrides, a site's thermodynamic level in HSE06 moved by 0.05 eV in VASP at the same structures (root mean square), by 0.2 in a cell four times as large, and by 0.2 with 60% more starts, which moved a mean of six sites by 0.1. Most hardly moved, and a few by 1 eV or more. Those starts moved HSE06's vertical levels by 0.4 eV, and formation energies in both HSE06 and r²SCAN by 0.2, apart from two sites in Si₃N₄. Where we compared them, HSE06's gaps of such cells lay from about 1.5 eV under measured ones (SiO₂ and AlN) to about 1 over (Nb₂O₅), so whether a level near an edge is in a real film's gap isn't settled.", "check_against_measurements": "In HSE06, eleven vertical levels in amorphous oxides were 0.9 eV from measured absorption, photoemission and detrapping energies (root mean square), which misses our bar of 0.6, though an absorption also has the attraction that these leave out. The error in a change was 1.2 eV, against 2.1 for predicting none. HSE06's thermodynamic levels in two silicate glasses failed against redox potentials in melts: under 80% of pairs were in order, and changes were worse than predicting none. A melt compensates each charge and these cells don't, and the errors follow the defect's charge, by about 1 eV for each unit.", "warnings": ["Some of these results are doubtful; see the notes after them."], "definitions": "A level is the Fermi level at which two relaxed charges are equal in energy, whatever barrier lies between them. A vertical level keeps the atoms of its first charge, and has no attraction between electron and hole. Each method's edges are its own highest filled and lowest empty levels of the same cell with nothing added. They can be tail states, and they and the film's own traps can lie on the miscoordinated atoms that a fast quench leaves. U is the level at which a charge gains an electron less that at which it loses one. It is given only at sites where every carrier is on or beside the defect, and the spin on the Pb changes in both steps with no bond between anions made or broken, so its mean needn't be the difference of the mean levels. A carrier counts as spread if under about half of it lies in a sphere of 15 atoms' volume. So small a cell can't hold a shallow, hydrogen-like state. A state with no unpaired electron is spin-restricted. Each method has its own state of each charge, which is the lowest that it found, except that one with a spread carrier has to be 0.7 eV lower to count, and one with a carrier trapped elsewhere 0.5 eV. Charges that weren't tried can be lower, as the film itself can trap further carriers. A bond is any contact within 0.45 Å of the covalent radii's sum that no third atom bridges at over 80°. Formation energies have the Fermi level at the method's own valence edge, and exchange atoms with fcc Pb and bcc Nb. They leave out what the glass itself gained, where undoing the defect shows a gain. If the Pb held all the change, its formal valence would be the charge plus 5. An atom's spin or share is that in its Voronoi cell.", "charges_tried": ["0", "−1", "−2", "−3"], "site": "4 of 6", "place_angstrom": [3.64, 6.84, 0.79], "bonds_of_the_Nb_that_was_there_in_r2scan": "O at 1.83, O at 1.85, O at 1.87, O at 2.07, O at 2.20, O at 2.22 Å", "the_host_cells_atoms_by_number_of_bonds_in_r2scan": {"Nb": {"5": 10, "6": 20}, "O": {"2": 56, "3": 18, "4": 1}}, "structure_before_relaxing_made_from_the_r2scan_host": {"lattice_angstrom": [[11.146, -0.055, -0.08], [-0.055, 11.798, -0.099], [-0.082, -0.099, 11.873]], "positions_angstrom": {"Nb1": [10.47, 2.58, 9.52], "Nb2": [3.68, 3.13, -0.03], "Nb3": [6.65, 0.6, 6.44], "Nb4": [0.26, 9.41, 7.47], "Nb5": [9.34, 5.57, 2.59], "Nb6": [10.39, 7.79, 9.98], "Nb7": [5.37, 7.51, 9.48], "Nb8": [9.34, 8.76, 0.7], "Nb9": [3.93, 10.33, 2.14], "Nb10": [6.55, 10.57, 11.23], "Nb11": [3.1, 10.38, 9.17], "Nb12": [10.72, 11.57, 2.55], "Nb13": [5.12, 1.11, 9.78], "Nb14": [1.64, 2.27, 4.47], "Nb15": [2.14, 8.48, 4.59], "Nb16": [8.11, 5.39, 8.42], "Nb17": [1.86, 1.75, 8.07], "Nb18": [5.87, 4.78, 1.79], "Nb19": [5.63, 8.73, 5.91], "Nb20": [1.47, 5.82, 3.43], "Nb21": [4.78, 4.15, 8.22], "Nb22": [1.7, 0.52, 11.79], "Nb23": [6.46, 5.13, 5.18], "Nb24": [0.69, 5.01, 11.75], "Nb25": [6.64, 7.96, 3.22], "Nb26": [9.17, 11.28, 8.78], "Nb27": [8.69, 2.43, 3.81], "Nb28": [9.97, 0.53, 5.99], "Nb29": [5.19, 1.92, 3.35], "O30": [2.79, 11.34, 1.15], "O31": [0.78, 3.27, 8.57], "O32": [10.88, 1.05, 7.68], "O33": [3.73, 1.15, 11.25], "O34": [7.71, 8.61, 1.93], "O35": [5.5, 10.5, 0.78], "O36": [5.22, 9.15, 3.36], "O37": [7.05, 2.05, 2.93], "O38": [9.3, 6.78, 8.54], "O39": [10.98, 8.51, 11.62], "O40": [3.54, 8.6, 1.35], "O41": [7.61, 10.67, 9.28], "O42": [3.34, 0.56, 8.66], "O43": [4.88, 2.85, 1.57], "O44": [8.71, 8.02, 10.79], "O45": [10.67, 11.26, 4.52], "O46": [3.74, 8.68, 8.97], "O47": [4.46, 7.05, 11.06], "O48": [5.46, 6.65, 2.04], "O49": [0.68, 8.82, 5.71], "O50": [0.25, 0.19, 0.81], "O51": [9.5, 3.63, 2.65], "O52": [5.95, 8.1, 7.56], "O53": [1.2, 4.05, 4.24], "O54": [2.27, 4.12, 11.06], "O55": [5.87, 1.33, 8.02], "O56": [7.53, 4.72, 1.22], "O57": [9.52, 0.96, 10.0], "O58": [4.6, 4.92, 0.31], "O59": [10.79, 3.33, 11.17], "O60": [5.64, 4.2, 3.63], "O61": [5.65, 6.83, 4.95], "O62": [2.4, 6.55, 4.9], "O63": [10.42, 2.09, 4.99], "O64": [6.57, 4.01, 8.55], "O65": [7.74, 6.12, 3.52], "O66": [3.76, 8.74, 5.72], "O67": [7.66, 5.62, 6.64], "O68": [9.22, 3.83, 8.86], "O69": [1.75, 1.43, 6.16], "O70": [8.4, 0.6, 7.42], "O71": [2.17, 2.29, 0.83], "O72": [9.35, 0.8, 2.59], "O73": [4.86, 10.95, 9.82], "O74": [3.19, 3.01, 7.8], "O75": [5.92, 10.69, 6.22], "O76": [4.64, 3.03, 10.05], "O77": [1.69, 10.52, 7.75], "O78": [6.51, 0.75, 10.94], "O79": [1.98, 6.66, 0.03], "O80": [2.07, 10.57, 10.63], "O81": [9.48, 6.91, 1.29], "O82": [2.92, 5.59, 2.27], "O83": [1.12, 1.07, 3.18], "O84": [2.67, 10.02, 3.59], "O85": [4.35, 5.82, 8.65], "O86": [4.84, 0.18, 3.02], "O87": [6.87, 6.36, 9.53], "O88": [1.31, 7.75, 3.05], "O89": [8.31, 10.37, 0.1], "O90": [0.3, 5.17, 1.65], "O91": [8.21, 0.77, 5.09], "O92": [1.15, 1.26, 10.05], "O93": [5.22, 4.37, 6.32], "O94": [7.29, 8.69, 4.86], "O95": [10.28, 9.82, 2.03], "O96": [6.2, 8.87, 10.42], "O97": [3.42, 2.43, 4.03], "O98": [10.58, 6.01, 3.82], "O99": [10.81, 5.98, 10.52], "O100": [10.35, 9.77, 9.21], "O101": [9.87, 10.46, 6.92], "O102": [5.71, 1.64, 5.25], "O103": [7.9, 3.68, 4.92], "O104": [0.57, 7.92, 8.5], "Pb105": [3.64, 6.84, 0.79]}}, "gap_in_hse06_ev": 4.3, "gap_in_r2scan_ev": 3.21, "levels": [{"charges": "0/−1", "above_valence_edge_in_hse06_ev": 1.04, "below_conduction_edge_in_hse06_ev": 3.26, "above_valence_edge_in_r2scan_ev": 0.46, "notes_on_hse06": ["Here the spin changes on the atoms beside the Pb, and hardly on the Pb itself."]}, {"charges": "−1/−2", "above_valence_edge_in_hse06_ev": 2.97, "below_conduction_edge_in_hse06_ev": 1.33, "above_valence_edge_in_r2scan_ev": 2.16}, {"charges": "−2/−3", "above_valence_edge_in_hse06_ev": 2.2, "below_conduction_edge_in_hse06_ev": 2.1, "above_valence_edge_in_r2scan_ev": 1.49}, {"charges": "−1/−3", "above_valence_edge_in_hse06_ev": 2.58, "below_conduction_edge_in_hse06_ev": 1.72, "above_valence_edge_in_r2scan_ev": 1.82}], "vertical_levels": [{"from_charge": "0", "to_charge": "−1", "above_valence_edge_in_hse06_ev": 2.9, "below_conduction_edge_in_hse06_ev": 1.4}, {"from_charge": "−1", "to_charge": "−2", "above_valence_edge_in_hse06_ev": 4.33, "below_conduction_edge_in_hse06_ev": -0.03, "notes_on_hse06": ["Here it lies within the conduction band."]}, {"from_charge": "−2", "to_charge": "−1", "above_valence_edge_in_hse06_ev": 1.64, "below_conduction_edge_in_hse06_ev": 2.66}, {"from_charge": "−2", "to_charge": "−3", "above_valence_edge_in_hse06_ev": 3.44, "below_conduction_edge_in_hse06_ev": 0.86}, {"from_charge": "−3", "to_charge": "−2", "above_valence_edge_in_hse06_ev": 1.13, "below_conduction_edge_in_hse06_ev": 3.17}], "u_by_charge_in_hse06_ev": {"−2": -0.77}, "states_in_hse06": [{"charge": "0", "unpaired_electrons": 1, "carriers": "on or beside the defect", "lowest_of_the_charges_tried_at_fermi_levels": "below 1.04 eV", "formation_energy_in_r2scan_ev": 9.05, "bonds_of_the_added_Pb": "O at 2.01, O at 2.07, O at 2.13, O at 2.16, O at 2.26, O at 2.38 Å", "atoms_with_most_spin": [{"atom": "O79", "spin": 0.89, "from_the_added_atom_angstrom": 2.2, "bonds": "Nb at 2.10, Pb at 2.16 Å"}], "other_minima": [{"uncorrected_energy_over_this_in_hse06_ev": -0.09, "unpaired_electrons": 1, "carriers": "some trapped elsewhere in the film"}, {"uncorrected_energy_over_this_in_hse06_ev": 0.16, "unpaired_electrons": 1}], "unpaired_electrons_tried_in_either_method": [1], "starts": {"HSE06": 5, "r²SCAN": 9}, "largest_force_ev_per_angstrom": 0.024, "relaxed_positions_of_atoms_that_moved_over_0.15_angstrom": {"Nb7": [5.24, 7.44, 9.71], "Nb9": [3.96, 10.46, 2.01], "Nb15": [2.29, 8.52, 4.5], "O30": [2.82, 11.63, 1.23], "O35": [5.55, 10.73, 0.74], "O36": [5.17, 9.05, 3.08], "O40": [3.47, 9.04, 0.94], "O43": [4.78, 2.83, 1.68], "O46": [3.67, 8.65, 9.19], "O47": [4.5, 6.89, 11.22], "O49": [0.8, 8.88, 5.58], "O51": [9.57, 3.74, 2.83], "O54": [2.41, 4.35, 11.15], "O56": [7.67, 4.75, 1.38], "O58": [5.05, 4.63, 0.12], "O62": [2.24, 6.51, 4.95], "O65": [7.88, 6.22, 3.62], "O70": [8.38, 0.44, 7.38], "O71": [2.13, 2.45, 0.74], "O76": [4.52, 3.0, 9.93], "O77": [1.75, 10.35, 7.8], "O79": [1.95, 6.71, -0.24], "O82": [2.97, 5.35, 2.25], "O86": [4.99, 0.19, 3.08], "O88": [1.91, 7.66, 2.83], "O97": [3.45, 2.33, 4.14], "O98": [10.77, 6.18, 3.7], "O104": [0.45, 7.8, 8.36], "Pb105": [3.53, 7.05, 1.2]}}, {"charge": "−1", "unpaired_electrons": 0, "lowest_of_the_charges_tried_at_fermi_levels": "above 1.04 eV and below 2.58 eV", "formation_energy_in_r2scan_ev": 9.5, "correction_included_in_hse06_ev": -0.01, "bonds_of_the_added_Pb": "O at 2.04, O at 2.05, O at 2.06, O at 2.11, O at 2.19, O at 2.32 Å", "other_minima": [{"uncorrected_energy_over_this_in_hse06_ev": 0.05, "unpaired_electrons": 0}], "unpaired_electrons_tried_in_either_method": [0], "starts": {"HSE06": 2, "r²SCAN": 9}, "largest_force_ev_per_angstrom": 0.022, "relaxed_positions_of_atoms_that_moved_over_0.15_angstrom": {"Nb1": [10.43, 2.66, 9.68], "Nb18": [5.99, 4.64, 1.78], "Nb24": [0.73, 5.17, 11.83], "O31": [0.6, 3.24, 8.53], "O32": [10.99, 0.82, 7.57], "O36": [5.23, 9.06, 3.22], "O40": [3.49, 8.81, 1.19], "O48": [5.59, 6.55, 2.06], "O51": [9.52, 3.68, 2.8], "O58": [4.74, 4.83, 0.31], "O68": [9.11, 3.85, 9.04], "O74": [3.07, 3.07, 7.88], "O82": [2.89, 5.43, 2.39], "O88": [1.5, 7.72, 3.02], "O104": [0.43, 7.84, 8.4], "Pb105": [3.69, 6.79, 0.98]}}, {"charge": "−2", "unpaired_electrons": 1, "carriers": "on or beside the defect", "formation_energy_in_r2scan_ev": 11.67, "correction_included_in_hse06_ev": 0.04, "bonds_of_the_added_Pb": "O at 2.12, O at 2.14, O at 2.17, O at 2.34, O at 2.39 Å", "atoms_with_most_spin": [{"atom": "Pb105", "spin": 0.33}, {"atom": "O40", "spin": 0.15, "from_the_added_atom_angstrom": 2.1, "bonds": "Nb at 1.80, Pb at 2.12 Å"}, {"atom": "O48", "spin": 0.11, "from_the_added_atom_angstrom": 2.4, "bonds": "Nb at 1.89, Nb at 2.07, Pb at 2.39 Å"}, {"atom": "O82", "spin": 0.11, "from_the_added_atom_angstrom": 2.3, "bonds": "Nb at 1.82, Pb at 2.34 Å"}], "unpaired_electrons_tried_in_either_method": [1], "starts": {"HSE06": 2, "r²SCAN": 12}, "largest_force_ev_per_angstrom": 0.026, "relaxed_positions_of_atoms_that_moved_over_0.15_angstrom": {"Nb1": [10.41, 2.68, 9.67], "Nb7": [5.22, 7.47, 9.63], "Nb9": [3.92, 10.42, 1.99], "Nb16": [7.96, 5.37, 8.49], "Nb18": [6.08, 4.64, 1.7], "Nb21": [4.65, 4.18, 8.12], "Nb22": [1.72, 0.7, 11.85], "Nb24": [0.81, 5.22, 11.83], "O30": [2.8, 11.67, 1.25], "O31": [0.52, 3.23, 8.44], "O32": [10.98, 0.74, 7.57], "O35": [5.56, 10.75, 0.72], "O36": [5.16, 8.94, 2.95], "O40": [3.43, 9.17, 0.79], "O46": [3.66, 8.69, 9.11], "O47": [4.42, 6.86, 11.06], "O48": [5.77, 6.47, 2.06], "O51": [9.58, 3.68, 2.9], "O54": [2.38, 4.29, 11.15], "O56": [7.79, 4.66, 1.3], "O58": [5.08, 4.65, 0.12], "O64": [6.42, 4.0, 8.46], "O65": [7.9, 6.17, 3.62], "O68": [9.06, 3.87, 9.06], "O74": [3.02, 3.08, 7.81], "O76": [4.55, 3.02, 9.91], "O77": [1.71, 10.33, 7.78], "O79": [1.82, 6.83, 0.09], "O80": [2.06, 10.74, 10.67], "O82": [2.86, 5.22, 2.32], "O86": [4.99, 0.17, 3.06], "O88": [1.64, 7.64, 2.9], "O92": [1.13, 1.42, 10.05], "O94": [7.19, 8.81, 4.82], "O101": [9.81, 10.3, 6.85], "O104": [0.39, 7.8, 8.33], "Pb105": [3.64, 7.1, 1.17]}}, {"charge": "−3", "unpaired_electrons": 0, "carriers": "on or beside the defect", "lowest_of_the_charges_tried_at_fermi_levels": "above 2.58 eV", "formation_energy_in_r2scan_ev": 13.15, "correction_included_in_hse06_ev": 0.13, "bonds_of_the_added_Pb": "O at 2.24, O at 2.27, O at 2.28, O at 2.52, O at 2.55 Å", "unpaired_electrons_tried_in_either_method": [0, 2], "starts": {"HSE06": 3, "r²SCAN": 19}, "largest_force_ev_per_angstrom": 0.019, "relaxed_positions_of_atoms_that_moved_over_0.15_angstrom": {"Nb1": [10.47, 2.72, 9.69], "Nb2": [3.85, 3.2, -0.08], "Nb6": [10.39, 7.58, 10.02], "Nb7": [5.21, 7.44, 9.67], "Nb9": [3.97, 10.43, 1.88], "Nb12": [10.62, 11.68, 2.44], "Nb14": [1.46, 2.25, 4.59], "Nb15": [2.2, 8.41, 4.43], "Nb18": [6.23, 4.49, 1.77], "Nb20": [1.33, 5.71, 3.41], "Nb22": [1.72, 0.71, 11.89], "Nb24": [1.01, 5.15, 12.05], "Nb26": [9.32, 11.27, 8.73], "Nb27": [8.47, 2.41, 3.81], "Nb29": [5.0, 1.99, 3.43], "O30": [2.74, 11.72, 1.29], "O31": [0.52, 3.23, 8.39], "O32": [10.97, 0.69, 7.6], "O35": [5.62, 10.83, 0.73], "O36": [5.13, 8.89, 2.85], "O37": [6.97, 2.49, 2.7], "O40": [3.51, 9.3, 0.62], "O43": [4.63, 2.87, 1.73], "O44": [8.71, 7.83, 10.91], "O46": [3.63, 8.66, 9.21], "O47": [4.5, 6.78, 11.11], "O48": [5.94, 6.32, 2.08], "O49": [0.84, 8.78, 5.68], "O50": [0.19, 0.41, 0.79], "O51": [9.6, 3.59, 3.05], "O53": [1.24, 4.06, 4.48], "O54": [2.57, 4.35, 11.15], "O56": [7.98, 4.68, 1.38], "O58": [5.38, 4.44, 0.11], "O59": [10.97, 3.46, 11.22], "O62": [2.58, 6.51, 4.64], "O63": [10.51, 2.0, 5.16], "O65": [7.88, 6.13, 3.74], "O68": [9.1, 3.89, 9.1], "O70": [8.42, 0.47, 7.34], "O71": [2.16, 2.48, 0.72], "O72": [9.18, 0.83, 2.58], "O74": [3.05, 3.07, 7.84], "O76": [4.59, 3.0, 9.9], "O77": [1.76, 10.31, 7.8], "O78": [6.51, 0.79, 10.76], "O79": [1.77, 6.86, 0.08], "O80": [2.03, 10.78, 10.68], "O81": [9.52, 7.08, 1.57], "O82": [2.36, 5.08, 1.98], "O83": [0.96, 1.2, 3.19], "O84": [2.75, 9.86, 3.38], "O90": [0.0, 5.21, 1.75], "O92": [1.16, 1.44, 10.03], "O94": [7.14, 8.82, 4.77], "O95": [10.3, 9.94, 1.94], "O97": [3.31, 2.31, 4.14], "O98": [10.63, 5.95, 4.0], "O101": [9.87, 10.28, 6.84], "O103": [7.76, 3.59, 5.04], "O104": [0.45, 7.79, 8.45], "Pb105": [3.69, 7.14, 1.28]}}], "notes_on_the_results": {"warnings": ["A later check found that this learned potential's quench tends to leave Nb₂O₅ too open. We haven't tested how that affects the defects."]}}